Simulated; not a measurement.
{"formula": "K8SnSb4", "space_group": "Fd-3m", "property": "electronic permittivity and Born charges", "method": {"name": "HSE06 perturbation theory, with the ions held, on the structure from r²SCAN+rVV10", "program": "dft", "known_error": "In our tests of HSE06 on 19 crystals without moments, the electronic permittivity was typically 2% from the measured one, and at worst 35% too low."}, "notes": ["The structure's stability wasn't tested in HSE06.", "The values leave out spin–orbit coupling.", "The remaining notes are on the crystal's structure and ground state.", "With spin–orbit coupling a gap in r²SCAN+rVV10 is usually too narrow, so it needn't be nearer the real one than the gap without."], "caution": "Some of these results are doubtful; see the notes after them.", "structure": {"origin_choice": 2, "cell": {"a": 16.224}, "sites": [["K", "16c", 0, 0, 0], ["K", "48f", 0.3986, 0.125, 0.125], ["Sn", "8a", 0.125, 0.125, 0.125], ["Sb", "32e", 0.2283, 0.2283, 0.2283]], "relaxed_in": "r²SCAN+rVV10", "starting_structure": "a measured one from the Crystallography Open Database"}, "values": {"electronic_permittivity": null, "refractive_index": null, "principal_refractive_indices": null, "birefringence": null, "reflectance_below_the_gap": null, "electronic_polarisability_Å3_per_formula_unit": null, "electronic_permittivity_tensor": null, "born_charges_e": null}, "ground_state": {"method": "r²SCAN+rVV10", "program": "dft", "energy_above_hull_meV_per_atom": 0, "magnetic_order": "none"}, "notes_on_the_results": {"notes": ["The numbers that follow are only as calculated, and are too unsure to count as results. The response to a field didn't converge with the k-points of our usual mesh, and no finer one was run.", "Electronic permittivity ε∞, with the ions held: 5.31. Well below the gap and above the vibrations, the mean gives a refractive index of 2.305.", "Born charges in e, as means over directions: K1 +0.84 (principal values +0.43, +0.43 and +1.66), K2 +0.94 (principal values +0.44, +0.91 and +1.46), Sn +1.41, Sb −2.18 (principal values −2.85, −1.84 and −1.84).", "Where the gap without exact exchange is narrow or closed, as it is here, HSE06's electronic permittivity can be far off.", "The remaining notes are on the crystal's structure and ground state.", "The ground state's band edges weren't searched for again with spin–orbit coupling, so its gap with that may be too wide.", "In r²SCAN+rVV10, a gap as narrow as this crystal's is often half the real one, or less."]}, "run_times": {"this_property": ["HSE06 single point (26 atoms, 2×2×2 k-mesh): 76 s on 16 vCPUs (Intel Xeon).", "HSE06 DFPT permittivity and Born charges with their ground state (26 atoms, 2×2×2 k-mesh): 17 min on 32 vCPUs (Intel Xeon).", "Together these used 9.3 vCPU-hours."]}}